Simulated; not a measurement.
{"film": "amorphous Ga–Zn oxide (Ga:Zn = 2:1)", "defect": "an oxygen vacancy", "method": "Plane-wave PAW DFT in VASP 6.6.1, with the potentials In_d, Ga_d_GW, Zn, O and H, at 450 eV, in a periodic amorphous cell of about 72 metal atoms, made self-consistent at the one k-point (¼, ¼, ¼). Each run begins with a rough one in PBEsol, which in a charged cell gives a BRMIX warning, as it starts from neutral atoms. Every run is a single point at a structure that r²SCAN relaxed in our DFT code, in a cell that a learned potential had quenched. A defect's structure is a minimum from a search about one site. It needn't be the lowest there, nor its charge the stable one. The cell has one defect for about 100 O, and a uniform background cancels any charge. Its O are matched to the perfect film's by the least movement, which also names any vacant site, and a distance from the defect is from the nearest of that site and its H. r²SCAN and LAK are meta-GGAs, and HSE06 is a screened hybrid. A quadrupole coupling, as NMR sees it, is C_Q = eQV_zz/h, where V_zz is the largest principal value in size of the electric field gradient at the nucleus, with the atoms at rest and no spin. η is that tensor's asymmetry, from 0 to 1, and near 1 the sign of C_Q means little. Q is 2.85783 for ²H, −25.58 for ¹⁷O, 772 for ¹¹⁵In, 107 for ⁷¹Ga and 122 for ⁶⁷Zn, in mb (Pyykkö, Mol. Phys. 116, 1328, 2018), the last good to 8%. The cores are frozen, so their polarisation is left out. The atoms described are any H, any hydroxyl's O, the nearest metal to any H on metal and, where electrons are trapped, the nearby metal or pair of metals whose spheres gain most s electrons in r²SCAN. Beside an H, those must also match the metals that hold the electrons in our DFT code. If that leaves no O or no metal, the most changed one is added, which is that within 4 Å whose 1s level the defect moves most, up or down. In, Ga and Zn count as bonded to O within 2.65, 2.35 and 2.5 Å, and to H within 2.45, 2.2 and 2.25, and H to O within 1.3.", "film's_making": "The film is modelled by 8 cubic, periodic and stoichiometric cells of 168 atoms, with no surface and no hydrogen of their own. A learned potential cooled each from a melt, at 10 K/ps from 1,900 to 700 K, at no pressure. r²SCAN relaxed the cells to zero pressure, though a cube keeps a shear stress of about 1 GPa, and aged them: it put a vacancy (neutral, and +2) or a proton at each O, or a hydride beside each metal atom, relaxed, undid that and relaxed again, and kept any form that was over 0.04 eV lower with no O–O or metal–metal bond. A wider search can still find lower ones. A sputtered or ALD film isn't made so, and its structure may differ.", "known_errors": "Against PySCF's r²SCAN with all electrons in 11 small molecules, the gradients at In, Ga and Zn were on average 10 to 12% too small with the usual potentials, and 2 to 4% with semicore ones, which free the next s and p shells. With either they were about 4% too small at O, and 3% too large at H. In four cells of amorphous InGaZnO₄, semicore potentials raised In's by 10%, Ga's by 9% and Zn's by 4%. No value here is corrected for that. In five defects' cells with the usual potentials, a cutoff of 600 eV or four k-points moved an element's in r²SCAN by under 1% on average. No larger cell was tried, and no second code has repeated a film.", "lab_check": "Against seven measured couplings of Zn, Ga and O in crystalline oxides and hydroxides, r²SCAN's median miss was 20%, which misses our bar of 15%, LAK's 20% and HSE06's 18%. r²SCAN's were 20 to 26% too small at three Ga, 43% at the one Zn, and up to 17% too large at three O. With semicore potentials, which we tried afterwards, its median miss was 18%. We found none at In or H, or in a film.", "series": "Quadrupole couplings: oxygen vacancies in amorphous Ga–Zn oxide (Ga:Zn = 2:1)", "cell": {"name": "cell 1, site 114", "atoms_with_no_defect": "Ga48 Zn24 O96", "side_Å": 12.83, "film's_density_g/cm³": 5.08}, "charge": "+2", "metals_about_the_vacant_site_in_the_perfect_film": "Ga3", "atoms_within_4_Å_of_the_defect_or_described_below,_by_their_numbers_in_this_cell,_xyz_in_Å": "the vacant site: 0.00 0.00 0.00; Ga 20: -1.39 -1.61 0.45; Ga 45: -0.17 1.92 -1.02; O 86: 0.14 -1.93 1.38; O 159: 1.26 0.99 -1.87; O 84: -1.71 1.94 0.14; Ga 32: 1.65 -1.03 1.96; O 139: -2.38 -0.36 1.49; O 147: -1.43 -2.08 -1.30; O 108: 1.28 0.55 2.61; O 109: -1.16 1.48 -2.54; Ga 30: -2.21 1.49 1.90; O 136: 1.86 -2.32 -1.39; Zn 58: 0.23 -2.40 -2.36; O 149: 0.62 3.35 -0.25; O 133: 3.25 -1.25 1.15; Ga 33: 0.28 0.88 -3.56; O 91: 3.36 1.50 -0.05; O 112: -0.91 2.12 3.02; Ga 27: 3.14 1.20 -1.85; O 161: 0.21 -0.97 -3.76", "about_this_form": ["The film doesn't go back once this defect is undone, so its changes include a lasting rearrangement."], "nuclei": [{"nucleus": "¹⁷O of atom 159", "is": "the most changed O within 4 Å", "neighbours_(and_how_many_O_each_metal_has)": "Ga at 1.89 Å (4 O), Ga at 1.91 Å (4 O), Ga at 1.96 Å (5 O)", "from_the_defect_Å": 2.47, "in_the_perfect_film": "Ga at 1.83 Å (4 O), Ga at 1.87 Å (4 O), Ga at 2.04 Å (5 O)", "moved_from_there_Å": 0.24, "in_the_perfect_film_in_r²SCAN": {"C_Q_MHz": 5.57, "η": 0.45}, "C_Q_MHz": {"r²SCAN": 5.23, "LAK": 4.87, "HSE06": 5.43}, "η": {"r²SCAN": 0.85, "LAK": 0.9, "HSE06": 0.83}}, {"nucleus": "⁷¹Ga of atom 45", "is": "the most changed metal within 4 Å", "neighbours": "O at 1.81, 1.86, 1.91 and 1.92 Å; nearest metal Ga at 2.78 Å", "from_the_defect_Å": 2.18, "in_the_perfect_film": "O at 1.86, 1.86, 1.90, 2.00 and 2.04 Å; nearest metal Ga at 2.83 Å", "moved_from_there_Å": 0.34, "in_the_perfect_film_in_r²SCAN": {"C_Q_MHz": -11.2, "η": 0.72}, "C_Q_MHz": {"r²SCAN": 38.3, "LAK": 38.2, "HSE06": 39.9}, "η": {"r²SCAN": 0.47, "LAK": 0.47, "HSE06": 0.47}}], "other_atoms_within_4_Å": {"columns": "the atom (and its neighbours), its distance from the defect in Å, C_Q in MHz in the perfect film in r²SCAN, the same here in r²SCAN, LAK and HSE06, and η here in r²SCAN", "rows": ["Ga 20 (4 O) 2.17 -20.0 -19.9 -19.9 -20.8 0.86", "O 86 (Ga3) 2.38 5.13 5.56 5.16 5.79 0.26", "O 84 (Ga3) 2.59 5.56 6.54 6.15 6.72 0.32", "Ga 32 (4 O) 2.76 23.5 37.6 37.6 39.0 0.40", "O 139 (Ga3) 2.83 6.11 6.60 6.17 6.80 0.21", "O 147 (Ga2Zn) 2.84 5.66 5.67 5.30 5.81 0.89", "O 108 (Ga2Zn) 2.96 5.86 4.33 4.00 4.47 0.97", "O 109 (Ga3) 3.15 4.94 4.66 4.27 4.87 0.90", "Ga 30 (4 O) 3.27 15.7 19.1 19.1 19.9 0.66", "O 136 (GaZn2) 3.28 -4.08 -4.22 -4.00 -4.35 0.68", "Zn 58 (4 O) 3.37 -16.0 -14.5 -14.5 -14.9 0.45", "O 149 (Ga2Zn) 3.41 6.05 5.83 5.38 6.06 0.41", "O 133 (Ga3) 3.67 5.63 4.71 4.40 4.88 0.32", "Ga 33 (5 O, was 4 O) 3.67 -13.1 -20.0 -20.3 -21.0 0.92", "O 91 (Ga2Zn) 3.68 5.25 5.51 5.12 5.71 0.37", "O 112 (Ga2Zn) 3.80 4.52 4.44 -4.24 4.55 0.99", "Ga 27 (4 O) 3.83 -9.5 -10.4 -10.3 -10.8 0.78", "O 161 (Ga2Zn) 3.89 6.16 5.94 5.53 6.14 0.28"]}, "run_times": ["r²SCAN ground state, with core levels and field gradients, in VASP, 2 runs (167 to 168 atoms): 550 to 939 s each on 16 vCPUs (AMD EPYC, Intel Xeon).", "LAK ground state, with core levels and field gradients, in VASP (167 atoms): 542 s on 16 vCPUs (AMD EPYC).", "HSE06 ground state, with core levels and field gradients, in VASP (167 atoms): 2,574 s on 16 vCPUs (Intel Xeon)."]}